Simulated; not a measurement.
{"formula": "K4ThPa3O12", "space_group": "Im-3m", "property": "relaxed structure and formation energy", "method": {"name": "r²SCAN", "program": "dft", "known_error": "On compounds of Pa to Cm in our tests, with or without rVV10, it missed over 50 measured formation enthalpies by 0.07 to 0.08 eV per atom and 147 volumes by 2.2% on average. Its competing phases and elements may have used any of our builds. Put on one zero, their energies agreed within 0.13 meV per atom in nine of ten, but about one magnetic run in fifty ended in another state."}, "notes": ["A learned potential took the relaxation's first steps, and DFT finished it. No distortion of lower symmetry was looked for, except any that an order of spins or orbitals brings, so the crystal may be unstable against one.", "The values with spin–orbit coupling rest on a further run, with no atom moved. All the others leave it out. With Pa to Cm we haven't tested the coupling's effect on the formation energy against measurement, and it can differ much between functionals and between programs.", "The hull is built from a list of measured and predicted phases of these elements, in the same method. Most of those were relaxed by a learned potential and then loosely by DFT, which in a few left the potential's cell as it was.", "In our tests the cohesive energies of Th to Cm missed by up to 1 eV per atom.", "The states at the Fermi level are averaged over about 0.1 eV.", "A label such as O1 counts that element's sites, in the structure's order.", "The formation energy is relative to bcc K, fcc Th, tetragonal Pa and O₂ molecules.", "Our list of phases has no other structure of this formula, so none was compared.", "Few compounds of Pa have been made, so a missing competing phase is likelier than usual.", "Thorium and protactinium have no stable isotopes, so this crystal is radioactive."], "caution": "Some of these results are doubtful; see the notes after them.", "values": {"formation_energy_eV_per_atom": -3.218, "energy_above_hull_meV_per_atom": 62, "cohesive_energy_eV_per_atom": 6.35, "band_gap_eV": 0.0, "states_at_fermi_level_per_eV_per_atom": 0.38, "unenhanced_sommerfeld_coefficient_mJ_per_K2_per_mol_of_atoms": 0.9, "density_g_per_cm3": 6.25, "volume_Å3_per_atom": 16.93, "magnetic_order": "none", "formation_energy_with_spin_orbit_eV_per_atom": -3.254, "band_gap_with_spin_orbit_eV": 0.0, "states_at_fermi_level_with_spin_orbit_per_eV_per_atom": 0.2, "dimensions_of_bonding": 3, "is_polar": false, "nearest_neighbours_Å": {"Pa–O": 2.12, "Th–O": 2.28, "K–O": 3.1}, "neighbours": {"K": "12 O (6 at 3.10 and 6 at 3.11 Å) [KO₁₂ cuboctahedron]", "Th": "6 O at 2.28 Å [ThO₆ octahedron]", "Pa": "6 O (2 at 2.12 and 4 at 2.20 Å) [PaO₆ octahedron]", "O1": "2 Pa at 2.20 Å (180° apart) and 4 K at 3.10 Å", "O2": "1 Pa at 2.12 Å, 1 Th at 2.28 Å and 4 K at 3.11 Å"}, "shortest_distances_of_other_pairs_Å": {"K–Th": 3.8, "K–Pa": 3.8}, "lowest_mixture_of_other_formulas": [{"formula": "KPaO3", "space_group": "Pm-3m", "share_of_atoms": 0.667, "formation_energy_eV_per_atom": -3.368, "structure_is_from": "the Materials Project"}, {"formula": "ThO2", "space_group": "Fm-3m", "share_of_atoms": 0.15, "formation_energy_eV_per_atom": -4.194, "structure_is_from": "the Materials Project"}, {"formula": "K3PaO4", "space_group": "P2/c", "share_of_atoms": 0.133, "formation_energy_eV_per_atom": -2.691, "structure_is_by_analogy": true}, {"formula": "KO2", "space_group": "P2_1/c", "share_of_atoms": 0.05, "formation_energy_eV_per_atom": -0.941, "structure_is_from": "the Materials Project"}], "energy_above_that_mixture_meV_per_atom": 62}, "structure": {"cell": {"a": 8.781}, "sites": [["K", "8c", 0.25, 0.25, 0.25], ["Th", "2a", 0, 0, 0], ["Pa", "6b", 0, 0.5, 0.5], ["O", "12d", 0.25, 0, 0.5], ["O", "12e", 0.2591, 0, 0]], "relaxed_in": "r²SCAN", "before_relaxation": {"source": "a calculated one from the Alexandria database", "space_group": "Im-3m", "cell": {"a": 8.833}, "sites": [["K", "8c", 0.25, 0.25, 0.25], ["Th", "2a", 0, 0, 0], ["Pa", "6b", 0, 0.5, 0.5], ["O", "12d", 0.25, 0, 0.5], ["O", "12e", 0.2591, 0, 0]]}}, "notes_on_the_results": {"notes": ["Through its 6 O, Th shares corners with 6 Pa. Through its 6 O, Pa shares corners with 2 Th and 4 Pa (Pa–O–Pa 180°). That count leaves out K.", "Weak moments appear on a coarse mesh of k-points, but the finest leaves only a net 0.26 μB in its cell of 20 atoms, which counts as a trace.", "Its Fermi level lies about 0.2 eV below a gap of about 3.5 eV, with 1 hole between them for every 20 atoms. A functional without exact exchange, or a high symmetry, can spread out a carrier that the real crystal traps."]}, "run_times": {"relaxation_and_ground_state": ["The learned potential PET-MAD, first guess at the structure, which DFT may not use (20 atoms): 12 s on 4 vCPUs (AMD EPYC).", "r²SCAN single point, 5 runs (20 atoms): from 15 s (4×4×4 k-mesh, light settings) to 29 s (4×4×4 k-mesh, spin-polarised, light settings) on 4 vCPUs (Intel Xeon), summing to 2.0 min.", "r²SCAN single point (20 atoms, 7×7×7 k-mesh, spin-polarised): 24 s on 16 vCPUs (Intel Xeon).", "r²SCAN relaxation (20 atoms, 5×5×5 k-mesh, spin-polarised, 5 steps): 23 s on 16 vCPUs (Intel Xeon).", "r²SCAN single point with band energies (20 atoms, 5×5×5 k-mesh, bands at 47 k-points): 10 s on 16 vCPUs (Intel Xeon).", "r²SCAN single point with density of states (20 atoms, 4×4×4 k-mesh, 8×8×8 k-mesh for the density of states): 14 s on 16 vCPUs (Intel Xeon).", "r²SCAN+SOC single point with density of states (20 atoms, 4×4×4 k-mesh, 8×8×8 k-mesh for the density of states): 19 s on 16 vCPUs (Intel Xeon).", "Together these used 33 vCPU-minutes."]}}